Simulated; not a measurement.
{"formula": "CsPbBr3", "space_group": "P4/mbm", "property": "Seebeck coefficient against doping and temperature", "of": {"carriers": "holes"}, "method": {"name": "Boltzmann equation at a constant relaxation time, on r²SCAN's bands with spin–orbit coupling and without rVV10", "program": "The DFT code and BoltzTraP2 26.3.1", "known_error": "In our only tests with gaps over 1 eV in r²SCAN, on three oxides and TiCoSb, whose gaps reach 2.2 eV, it fell short of all 14 measured coefficients, typically by a third. Our checks add no k-points between the lines that a note describes, so a value can occasionally be off by several times what they show, above all where many bands cross near an edge, as in a supercell."}, "notes": ["Each mass is that of one parabolic band with as many holes and the same conductivity or Seebeck coefficient.", "The values without an axis are for grains of all orientations side by side.", "While one sign of carrier conducts, the coefficient depends on how the relaxation time changes with energy, and not on its length. The second set of values has scattering in proportion to the density of states, which in doped crystals missed measurements by more, nearly always falling short, and sometimes had the wrong sign.", "Doping only moves the Fermi level in the static crystal's bands, which is crude at 10²¹ per cm³. Phonon drag and polarons are left out, and whether the crystal can be so doped or so heated isn't calculated.", "The remaining notes are on the crystal's structure and ground state.", "Without spin–orbit coupling, the gap in r²SCAN+rVV10 of a halide of Tl or Pb is typically about 10% too narrow.", "With spin–orbit coupling a gap in r²SCAN+rVV10 is usually too narrow, so it needn't be nearer the real one than the gap without."], "caution": "Some of these results are doubtful; see the notes after them.", "structure": {"cell": {"a": 8.115, "c": 5.999}, "sites": [["Cs", "2c", 0, 0.5, 0.5], ["Pb", "2a", 0, 0, 0], ["Br", "2b", 0, 0, 0.5], ["Br", "4g", 0.1837, 0.6837, 0]], "relaxed_in": "r²SCAN+rVV10", "starting_structure": "a calculated one from the Materials Cloud three-dimensional crystals database, as copied in the data set Massive Atomic Diversity"}, "values": {"net_doping_per_cm3": [1e+18, 1e+19, 1e+20, 1e+21], "seebeck_coefficient_microvolt_per_K": {"300 K": [291, 121, 37, null], "600 K": [388, 202, 75, null], "900 K": [452, 261, 116, null]}, "seebeck_coefficient_with_scattering_by_density_of_states_microvolt_per_K": {"300 K": [239, 76, 6, null], "600 K": [325, 140, 18, null], "900 K": [378, 187, 37, null]}, "seebeck_coefficient_by_axis_microvolt_per_K": {"a": {"300 K": [292, 122, 38, null], "600 K": [389, 203, 77, null], "900 K": [454, 263, 118, null]}, "c": {"300 K": [290, 120, 36, null], "600 K": [386, 199, 73, null], "900 K": [449, 258, 112, null]}}, "conductivity_over_relaxation_time_1e18_per_ohm_m_s": {"300 K": [0.13, 1.2, 8.2, null], "600 K": [0.11, 1.1, 7.8, null], "900 K": [0.097, 0.94, 7.4, null]}, "conductivity_over_relaxation_time_by_axis_1e18_per_ohm_m_s": {"a": {"300 K": [0.12, 1.1, 7.7, null], "600 K": [0.1, 0.98, 7.4, null], "900 K": [0.091, 0.88, 7.0, null]}, "c": {"300 K": [0.15, 1.4, 9.1, null], "600 K": [0.13, 1.2, 8.7, null], "900 K": [0.11, 1.1, 8.1, null]}}, "undoped_seebeck_coefficient_microvolt_per_K": {"600 K": -12, "900 K": -18}, "undoped_seebeck_coefficient_with_scattering_by_density_of_states_microvolt_per_K": {"600 K": 4, "900 K": -7}, "undoped_seebeck_coefficient_by_axis_microvolt_per_K": {"a": {"600 K": 63, "900 K": 46}, "c": {"600 K": -116, "900 K": -105}}, "undoped_conductivity_over_relaxation_time_1e18_per_ohm_m_s": {"600 K": 4e-05, "900 K": 0.0026}, "undoped_conductivity_over_relaxation_time_by_axis_1e18_per_ohm_m_s": {"a": {"600 K": 3.5e-05, "900 K": 0.0022}, "c": {"600 K": 5.1e-05, "900 K": 0.0032}}, "undoped_carriers_of_each_sign_per_cm3": {"600 K": 180000000000000.0, "900 K": 1.3e+16}, "fermi_level_below_the_valence_band_top_eV": {"300 K": [-0.02, 0.07, 0.29, null], "600 K": [-0.1, 0.04, 0.28, null], "900 K": [-0.21, -0.02, 0.25, null]}, "conductivity_mass_in_electron_masses": {"300 K": [0.22, 0.24, 0.35, null], "600 K": [0.25, 0.27, 0.36, null], "900 K": [0.29, 0.3, 0.38, null]}, "seebeck_mass_in_electron_masses": {"300 K": [0.2, 0.21, 0.27, null], "600 K": [0.22, 0.23, 0.28, null], "900 K": [0.24, 0.25, 0.31, null]}, "highest_power_factor_over_relaxation_time_1e10_W_per_m_K2_s": {"300 K": 1.7, "600 K": 5.9, "900 K": 13}, "doping_at_that_power_factor_per_cm3": {"300 K": 8e+18, "600 K": 4e+20, "900 K": 4e+20}, "seebeck_coefficient_at_that_power_factor_microvolt_per_K": {"300 K": 136, "600 K": 55, "900 K": 80}, "with_a_coefficient_of_at_least_100_microvolt_per_K": {"highest_power_factor_over_relaxation_time_1e10_W_per_m_K2_s": {"600 K": 4.8, "900 K": 10}, "doping_at_that_power_factor_per_cm3": {"600 K": 3e+19, "900 K": 2e+20}, "seebeck_coefficient_at_that_power_factor_microvolt_per_K": {"600 K": 130, "900 K": 100}}, "gap_of_these_bands_eV": 1.1}, "ground_state": {"method": "r²SCAN+rVV10", "program": "dft", "energy_above_hull_meV_per_atom": 19, "magnetic_order": "none"}, "notes_on_the_results": {"notes": ["The bands have a gap of 1.10 eV, against a gap of 2.12 eV without spin–orbit coupling.", "Within 0.3 eV of their top, the valence bands have maxima at Z (one valley). Valleys with a barrier of under 15 meV between them count as one. Where two bands cross, the interpolation can make the crossing look like a valley.", "The sums count the calculated bands' states within 1.2 eV of the band edges, with BoltzTraP2's limit on the Fermi function's argument (fd._FD_XMAX) set to 60. For the second set, our script finds the mean squared velocity at each energy in bins of 0.005 meV, on up to eight randomly shifted k-meshes.", "BoltzTraP2 interpolated the bands from 303 k-points that symmetry leaves distinct, and misses further points near the edges by about 1 meV. The crystal's lattice planes lie up to 8.1 Å apart, so each k-point near a band edge was put on a line of 20 across the zone, at right angles to those planes. As a check, the sums were repeated with lines of half as many, with other random shifts. That changes the given tables of Seebeck coefficients and conductivities by 1% or less, with a coefficient's size taken as at least 86 μV/K and at most 500.", "The undoped values hang on the gap, and the coefficient above all on the assumption that electrons and holes have the same relaxation time. At 600 K the two sets disagree even in its sign, so the bands alone don't settle it. At 600 and 900 K they hold only for a perfect crystal, since a real one's defects can outnumber so few carriers. At 300 K so few carriers cross the gap that they aren't given.", "A null Seebeck coefficient at one doping is where the Fermi level would lie over 0.5 eV beyond the gap, which wasn't calculated.", "The highest power factor is sought among the dopings of 10¹⁷ to 10²¹ per cm³ that give the coefficient the carriers' own sign, and leave the Fermi level within 0.5 eV of the gap. At 600 and 900 K it is still rising at one of those limits. At 600 and 900 K its coefficient is under 100 μV/K in size, so the carriers' own conduction of heat would leave a poor thermoelectric.", "The remaining notes are on the crystal's structure and ground state.", "The crystal lies 19 meV per atom above another structure of this formula, one from the Materials Project in space group Pnma."]}, "run_times": {"this_property": ["r²SCAN single point, 2 runs (10 atoms): 7 s (24 k-points) and 12 s (175 k-points) on 4 vCPUs (AMD EPYC).", "r²SCAN single point with band energies (10 atoms, 24 k-points, bands at 59 k-points): 8 s on 16 vCPUs (AMD EPYC).", "r²SCAN single point with band energies (10 atoms, 24 k-points, bands at 15 k-points): 10 s on 4 vCPUs (AMD EPYC).", "r²SCAN+SOC single point with band energies, 3 runs (10 atoms, 24 k-points): from 15 s (bands at 24 k-points) to 19 s (bands at 61 k-points) on 16 vCPUs (Intel Xeon), summing to 50 s.", "r²SCAN+SOC single point with band energies (10 atoms, 24 k-points, bands at 226 k-points): 66 s on 16 vCPUs (Intel Xeon).", "BoltzTraP2, band interpolation and Boltzmann transport, 2 runs (10 atoms, 4 bands): 6 s (303 irreducible k-points) and 7 s (202 irreducible k-points) on 4 vCPUs (Intel Xeon).", "BoltzTraP2, band interpolation and search for valleys (10 atoms, 4 bands, 83 irreducible k-points): 2 s on 4 vCPUs (AMD EPYC).", "Together these used 36 vCPU-minutes."]}}